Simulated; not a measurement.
{"formula": "CaIn6Sn2", "space_group": "P-3m1", "property": "Bader charges", "method": {"name": "r²SCAN, with Bader's analysis of the density", "program": "our DFT code", "known_error": "In our tests on over 100 crystals, our DFT code's and VASP's mean charges of an element differed by 0.01 e in the median, and by about 0.3 e at most, in perchlorates, where our DFT code's match a calculation with all the electrons."}, "notes": ["Sites are numbered by element in the order of the structure's list, and are given only where an element's atoms differ by 0.05 e or more.", "A Bader charge is not an oxidation state: in a salt it's usually smaller, and in an alloy it also counts how the atoms share the space.", "Our own script averages the atoms' charges, and gives any maximum of the density on a bond between two like atoms of a non-metal or metalloid to those atoms.", "Electrons between the atoms, as in an electride, count as an atom's unless the density has a maximum there.", "The values leave out spin–orbit coupling.", "The remaining notes are on the crystal's structure and ground state.", "r²SCAN puts grey tin, the reference for Sn, about 0.1 eV per atom too far below white tin, the metal (against the real difference in Mehl et al., arXiv:2010.07168). So a metal's formation energy can be about 0.1 eV too high for each Sn atom, as our fit to measured intermetallics also finds, with a wide scatter. That changes its energy above the hull only where elemental Sn is a competing phase."], "values": {"mean_charges_e": {"Ca": 1.37, "In": -0.05, "Sn": -0.52}, "charges_of_unlike_sites_e": {"In1": -0.01, "In2": -0.1, "In3": -0.05}, "mean_basin_volumes_Å3": {"Ca": 15.6, "In": 26.8, "Sn": 32.0}}, "structure": {"cell": {"a": 5.378, "c": 9.604}, "sites": [["Ca", "1a", 0, 0, 0], ["In", "2c", 0, 0, 0.3428], ["In", "2d", "1/3", "2/3", 0.173], ["In", "2d", "1/3", "2/3", 0.5075], ["Sn", "2d", "1/3", "2/3", 0.8214]], "relaxed_in": "r²SCAN", "starting_structure": "a calculated one from the Alexandria database"}, "ground_state": {"method": "r²SCAN", "program": "our DFT code", "energy_above_hull_meV_per_atom": 65, "magnetic_order": "none"}, "run_times": {"this_property": ["Our DFT code, r²SCAN single point with Bader charges (9 atoms, 405 k-points): 23 s on 4 vCPUs (AMD EPYC)."]}}